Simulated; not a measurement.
{"formula": "YAg3Se3", "space_group": "R-3", "property": "band gap", "method": {"name": "HSE06, without phonons or spin–orbit coupling, but for the values that name the coupling", "program": "dft", "known_error": "In our tests on 80 compounds of Cu or Ag, HSE06 missed the measured gap by 0.35 eV on average, and was usually too narrow."}, "notes": ["The change that spin–orbit coupling makes to the gap is from HSE06 made self-consistent with it."], "values": {"band_gap_eV": 1.61, "gap_type": "direct", "valence_top_at": "Γ", "conduction_bottom_at": "Γ", "least_direct_gap_eV": 1.61, "band_gap_with_spin_orbit_eV": 1.49, "least_direct_gap_with_spin_orbit_eV": 1.49}, "structure": {"cell": {"a": 7.428, "c": 20.913}, "sites": [["Ag", "18f", 0.0033, 0.3425, 0.3713], ["Y", "6c", 0, 0, 0.1664], ["Se", "18f", 0.001, 0.6628, 0.4274]], "relaxed_in": "r²SCAN", "starting_structure": "a calculated one from the Alexandria database"}, "ground_state": {"method": "r²SCAN", "program": "dft", "energy_above_hull_meV_per_atom": 24, "band_gap_eV": 1.14, "magnetic_order": "none"}, "run_times": {"this_property": ["HSE06 single point with band energies, 2 runs (14 atoms): 48 s (3×3×3 k-mesh, bands at 4 k-points) and 60 s (4×4×4 k-mesh, bands at 1 k-point) on 16 vCPUs (AMD EPYC).", "r²SCAN+SOC single point with band energies (14 atoms, 25 k-points, with a search for the band edges over many further k-points): 13 s on 16 vCPUs (AMD EPYC).", "HSE06+SOC single point (14 atoms, 3×3×3 k-mesh): 90 s on 32 vCPUs (AMD EPYC).", "Together these used 80 vCPU-minutes."]}}